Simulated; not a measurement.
{"formula": "InSbO4", "space_group": "P2_1/c", "property": "band gap under pressure", "method": {"name": "r²SCAN, from cells of slightly less and more volume with the shape and atoms relaxed, at 0 K", "program": "dft", "known_error": "In our tests of r²SCAN on nine mostly stiff crystals without moments, the gap's dE/d ln V was on average 1.0 eV from the measured one and its dE/dP 7 meV per GPa, though a soft crystal's error per GPa can be many times that."}, "notes": ["The slopes leave out spin–orbit coupling, which can change them.", "The remaining notes are on the crystal's structure and ground state.", "The gap of an oxide of Zn, Cd, In or tetravalent Sn in r²SCAN is often half the real one."], "values": {"gap_slope_with_pressure_meV_per_GPa": 51.0, "gap_slope_with_log_volume_eV": -9.46, "least_direct_gap_slope_with_log_volume_eV": -9.46, "hydrostatic_bulk_modulus_GPa": 185}, "structure": {"cell": {"a": 5.754, "b": 4.802, "c": 5.691, "beta": 111.22}, "sites": [["In", "2a", 0, 0, 0], ["Sb", "2d", 0.5, 0, 0.5], ["O", "4e", 0.1712, 0.1714, 0.3686], ["O", "4e", 0.3631, 0.7141, 0.6737]], "relaxed_in": "r²SCAN", "starting_structure": "a calculated one from the Alexandria database"}, "ground_state": {"method": "r²SCAN", "program": "dft", "energy_above_hull_meV_per_atom": 0, "band_gap_eV": 1.68, "band_gap_with_spin_orbit_eV": 1.68, "magnetic_order": "none"}, "notes_on_the_results": {"notes": ["With 2% less and more volume (steps of 0.02 in ln V), and the shape and atoms relaxed, the pressure changes by +3.90 and −3.51 GPa, which is a bulk modulus of 185 GPa. Each 1% of volume changes a by 0.40%, b by 0.37% and c by 0.33%, and the angles too.", "The r²SCAN gap changes by +193 meV when squeezed and by −185 meV when stretched, so dE/d ln V is −9.46 eV and dE/dP is 51.0 meV per GPa.", "The gap stays direct, so the least direct gap has nearly the same slope."]}, "run_times": {"this_property": ["r²SCAN relaxation in a fixed cell, 7 runs (12 atoms, 240 k-points): from 9 s (1 step) to 15 s (4 steps) on 16 vCPUs (AMD EPYC), summing to 80 s.", "r²SCAN single point with band energies, 3 runs (12 atoms, 64 k-points, bands at 73 k-points): 15 to 17 s each on 4 vCPUs (AMD EPYC), summing to 47 s.", "Together these used 24 vCPU-minutes."]}}